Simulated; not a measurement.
{"formula": "Pb3GeO5", "space_group": "P2_1", "property": "band gap", "method": {"name": "HSE06, without phonons or spin–orbit coupling, but for the values that name the coupling", "program": "dft", "known_error": "In our tests on 56 compounds of Tl, Pb or Bi, HSE06 without spin–orbit coupling missed the measured gap by 0.5 eV on average, and was usually too wide."}, "notes": ["The change that spin–orbit coupling makes to the gap is from HSE06 made self-consistent with it.", "In our tests on 16 gaps under 4 eV, HSE06 with the coupling was 0.2 eV narrower than measured on average, and it can be 1 eV narrower in an ionic crystal.", "Coordinates of k are in the reciprocal axes of the conventional cell."], "caution": "The crystal's structure or ground state is in some doubt; see the notes after the results.", "values": {"band_gap_eV": 3.31, "gap_type": "indirect", "valence_top_at": "zone-boundary point k = (0, 0, 0.5)", "conduction_bottom_at": "zone-boundary point k = (0.5, 0, −0.5)", "least_direct_gap_eV": 3.4, "least_direct_gap_at": "zone-boundary point k = (0.5, 0, −0.5)", "band_gap_with_spin_orbit_eV": 3.14, "least_direct_gap_with_spin_orbit_eV": 3.25}, "structure": {"cell": {"a": 5.314, "b": 10.552, "c": 5.543, "beta": 93.17}, "sites": [["Pb", "2a", 0.0058, 0, 0.019], ["Pb", "2a", 0.0146, 0.7332, 0.4953], ["Pb", "2a", 0.476, 0.2487, 0.0526], ["Ge", "2a", 0.4758, 0.0082, 0.5536], ["O", "2a", 0.1248, 0.6936, 0.8933], ["O", "2a", 0.2, 0.5434, 0.4029], ["O", "2a", 0.3332, 0.0691, 0.8109], ["O", "2a", 0.3296, 0.0904, 0.3058], ["O", "2a", 0.4265, 0.8446, 0.5323]], "relaxed_in": "r²SCAN", "starting_structure": "a measured one from the Crystallography Open Database"}, "ground_state": {"method": "r²SCAN", "program": "dft", "energy_above_hull_meV_per_atom": 0, "band_gap_eV": 2.76, "band_gap_with_spin_orbit_eV": 2.59, "magnetic_order": "none"}, "notes_on_the_results": {"notes": ["The remaining notes are on the crystal's structure and ground state.", "Learned potentials relaxed some other structures of this formula and put them higher, and DFT didn't calculate them, so one may still be lower."]}, "run_times": {"this_property": ["HSE06 single point with band energies, 2 runs (18 atoms): 46 s (12 k-points, bands at 4 k-points) and 63 s (45 k-points, bands at 7 k-points) on 16 vCPUs (AMD EPYC).", "HSE06+SOC single point with band energies (18 atoms, 12 k-points, bands at 4 k-points): 2.5 min on 32 vCPUs (AMD EPYC).", "Together these used 1.8 vCPU-hours."]}}